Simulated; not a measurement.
{"formula": "DyTmCu2O4", "space_group": "P-3m1", "property": "refractive index and optical absorption", "method": {"name": "r²SCAN by independent particles, moved to HSE06's gap, without excitons, local fields, phonons or spin–orbit coupling", "program": "our DFT code", "known_error": "We have no test with 4f electrons held in the core, and in our tests on 54 other crystals with direct gaps over 1.2 eV, it missed the refractive index measured below the gap by 3% on average."}, "notes": ["The 4f electrons of Dy and Tm are held in the core, so every transition from or to them is missing, and the real crystal can absorb light below these onsets.", "The onsets share the error of HSE06's gap. In our tests on 80 compounds of Cu or Ag, HSE06 missed the measured gap by 0.35 eV on average, and was usually too narrow.", "The remaining notes are on the crystal's structure and ground state.", "Dy and Tm are calculated as trivalent, with their 4f electrons held in the core, so those moments and levels are left out. Their PAW files are pslibrary's, regenerated with an added f projector that was set by agreement with VASP.", "r²SCAN binds monovalent Cu in oxides too weakly against divalent Cu and the metal, by about 0.1 eV for each Cu atom in our test against measurement. So it makes Cu₂O unstable against CuO and Cu, though the real one is stable. Tm's empty 4f level may really lie below the conduction band, and narrow the gap.", "r²SCAN puts Cu's and Ag's filled d levels too high, so such a compound's gap is typically 0.8 to 1.5 eV too narrow, and can close."], "structure": {"cell": {"a": 3.487, "c": 11.332}, "sites": [["Dy", "1a", 0, 0, 0], ["Tm", "1b", 0, 0, 0.5], ["Cu", "2d", "1/3", "2/3", 0.252], ["O", "2d", "1/3", "2/3", 0.0923], ["O", "2d", "1/3", "2/3", 0.4118]], "relaxed_in": "r²SCAN", "starting_structure": "a calculated one from the Open Quantum Materials Database"}, "values": {"refractive_index_at_long_wavelengths": 2.06, "electronic_permittivity": 4.26, "refractive_index_at_589_nm": 2.15, "refractive_index_at_589_nm_by_polarisation": {"across c": 2.21, "along c": 2.02}, "birefringence_at_long_wavelengths": 0.15, "birefringence_at_589_nm": 0.192, "abbe_number": 17, "onset_of_direct_absorption_at_1_per_μm_eV": 4.07, "onset_above_band_gap_eV": 0.1, "onset_of_direct_absorption_at_10_per_μm_eV": 4.12, "direct_absorption_at_589_nm_per_μm": 0, "efficiency_of_an_ideal_solar_cell_0.5_μm_thick_by_direct_absorption_percent": 0.0}, "ground_state": {"method": "r²SCAN", "program": "our DFT code", "energy_above_hull_meV_per_atom": 28, "magnetic_order_without_4f_moments": "none"}, "notes_on_the_results": {"notes": ["Every transition is moved up by 1.04 eV, which makes the least direct gap 4.07 eV, as in HSE06. The band gap in HSE06 is 3.96 eV, and without phonons nothing is absorbed between the two.", "The transition across r²SCAN's least direct gap, at M, is allowed: its Kane energy 2|p|²/m is 2.56 eV, as a mean over polarisations (3.8 across c and 0.00 along c).", "Some polarisation reaches 1 per μm at 4.07 eV, and at 4.20 eV all of them do, a spread of 0.14 eV. By axis, it is first reached at 4.07 eV across c and 4.20 eV along c.", "Up to 11 eV, the mean ε₂, smoothed by 0.1 eV, has 5 peaks, of which the lowest in energy and the most prominent are 8.0 at 5.0 eV, 2.6 at 6.2 eV, 4.1 at 7.6 eV and 4.4 at 9.1 eV."]}, "run_times": {"this_property": ["Our DFT code, HSE06 single point with band energies (8 atoms, 98 k-points, bands at 5 k-points): 70 s on 16 vCPUs (Intel Xeon).", "Our DFT code, r²SCAN single point with independent-particle optics (8 atoms, 192 k-points, 78 bands, k·p interpolation between the k-points): 35 s on 4 vCPUs (Intel Xeon).", "Our DFT code, r²SCAN single point with independent-particle optics (8 atoms, 192 k-points, 1 k-point for the optics, 24 empty bands): 10 s on 4 vCPUs (Intel Xeon).", "Together these used 22 vCPU-minutes."]}}